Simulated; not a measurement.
{"formula": "BaYIn", "space_group": "P4/nmm", "property": "a calculation that gave no result", "of": {"calculation": "magnetocrystalline anisotropy", "settings": {"functional": "r2SCAN", "self-consistent": false}}, "method": {"name": "magnetocrystalline anisotropy, for the crystal as relaxed in r²SCAN", "program": "dft"}, "notes": ["The remaining notes are on the crystal's structure and ground state.", "r²SCAN can give a metal moments that are too large, or that the real one lacks, and can choose the wrong order."], "structure": {"origin_choice": 2, "cell": {"a": 4.057, "c": 13.764}, "sites": [["Ba", "2c", 0.25, 0.25, 0.1456], ["Y", "2c", 0.25, 0.25, 0.4226], ["In", "2c", 0.25, 0.25, 0.6822]], "relaxed_in": "r²SCAN", "starting_structure": "a calculated one from the Alexandria database"}, "ground_state": {"method": "r²SCAN", "program": "dft", "energy_above_hull_meV_per_atom": 50, "magnetic_order": "antiferromagnetic"}, "notes_on_the_results": {"notes": ["The anisotropy is not settled, since the spins' response to spin–orbit coupling could not be solved.", "The remaining notes are on the crystal's structure and ground state.", "Another structure of this formula, one from Alexandria in space group P4/nmm too but with its atoms arranged differently, lies 39 meV per atom below the crystal."]}, "run_times": {"this_calculation": ["r²SCAN single point with force-theorem magnetic anisotropy, stopped by an error (12 atoms, 98 k-points, spin-polarised): 2.8 min on 16 vCPUs (Intel Xeon)."]}}